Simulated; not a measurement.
{"material": "Rh(111) on W₂B(101) (CuAl₂ structure)", "family": "metal films on ceramics with which they would react", "design": {"metal": "Rh(111)", "substrate": "W2B(101)"}, "interface": "Rh(111) on W₂B(101) (CuAl₂ structure)", "metal_structure": "fcc", "model": "A clean film on a clean face, at 0 K. It is strained to a common cell with at least six of its atoms to a layer, and never to a smaller one or a multiple of that, even where the two lattices match, so it usually meets the face at many different sites. The work of adhesion is the work to part them, or twice the metal's surface energy if that is less. The contact angle follows from it by the Young–Dupré equation.", "method": "r²SCAN+rVV10 with PAW at 450 eV, in the DFT code. The learned potential PET-MAD searched for the face's reconstruction and the film's placing, and DFT relaxed the lowest that it found, with the ceramic's lower half held and the film's outer layers rigid. There is no dipole correction. Each material's crystal and surface energy, and an insulator's band edges, were calculated once beforehand, and aren't among this design's timed runs.", "check_against_measurements": {"summary": "This method failed its check. On 45 pairs that would react, changes in the work of adhesion were 1.3 J/m² from those of liquid drops, mostly read at second hand, where 0.45 was allowed and predicting none gives 0.94. Under half of the large changes had the right sign. The drops' works were divided by 0.78, for temperature. A real drop lies on the products of its reaction, while this film lies on the unreacted crystal. The angle was not scored, and the height and any barrier are unchecked.", "properties": {}}, "work_of_adhesion_J_per_m2": 5.34, "work_to_part_J_per_m2": 5.45, "work_to_part_before_sides_relax_J_per_m2": 6.77, "work_to_part_by_PET_MAD_J_per_m2": 4.69, "given_back_as_sides_relax_J_per_m2": {"film": 1.07, "ceramic": 0.25}, "contact_angle_degrees": 0, "metal_surface_energy_J_per_m2": 2.67, "ceramic_surface_energy_mean_of_both_faces_J_per_m2": 3.9, "first_layer_above_highest_ceramic_atom_angstrom": 1.86, "first_layer_to_nearest_ceramic_atom": {"Rh–W": {"least_angstrom": 2.38, "mean_angstrom": 2.57, "film_atoms": 10, "film_atoms_near_the_least": 10, "near_means_within_angstrom": 0.35}, "Rh–B": {"least_angstrom": 2.15, "mean_angstrom": 2.76, "film_atoms": 10, "film_atoms_near_the_least": 3, "near_means_within_angstrom": 0.35}}, "in_the_top_angstrom_of_a_cell_of_the_bare_face": "2 W and 1 B", "area_angstrom2": 60.8, "film_principal_strains": [0.0235, -0.0437], "angle_as_laid_between_film_shortest_in_plane_bond_and_face_shortest_repeat_degrees": 19.4, "k_mesh": [6, 2, 1], "crystals": ["W₂B is indexed in I4/mcm, with a = 5.551 Å, c = 4.748 Å, as DFT relaxed it. It started from the Crystallography Open Database's entry 1511333, which PET-MAD relaxed first."], "structure_relaxed_by_PET_MAD": {"cell_angstrom": [[4.587, 0.0, 0.0], [0.901, 13.259, 0.0], [0.0, 0.0, 29.048]], "elements": ["W", "W", "W", "B", "B", "B", "W", "W", "W", "W", "W", "W", "B", "B", "B", "W", "W", "W", "W", "W", "W", "B", "B", "B", "W", "W", "W", "W", "W", "W", "B", "B", "B", "W", "W", "W", "W", "W", "W", "B", "B", "B", "W", "W", "W", "W", "W", "W", "B", "B", "B", "W", "W", "W", "Rh", "Rh", "Rh", "Rh", "Rh", "Rh", "Rh", "Rh", "Rh", "Rh", "Rh", "Rh", "Rh", "Rh", "Rh", "Rh", "Rh", "Rh", "Rh", "Rh", "Rh", "Rh", "Rh", "Rh", "Rh", "Rh", "Rh", "Rh", "Rh", "Rh", "Rh", "Rh", "Rh", "Rh", "Rh", "Rh", "Rh", "Rh", "Rh", "Rh"], "positions_angstrom": [[2.507, 3.834, 5.5], [1.278, 8.253, 5.5], [4.636, 12.673, 5.5], [0.29, 3.282, 5.567], [3.648, 7.701, 5.567], [2.42, 12.121, 5.567], [1.369, 1.168, 5.92], [4.728, 5.588, 5.92], [3.499, 10.007, 5.92], [3.676, 1.873, 7.037], [2.447, 6.293, 7.037], [1.218, 10.713, 7.037], [3.623, 4.243, 7.468], [2.394, 8.662, 7.468], [1.165, 13.082, 7.468], [1.34, 3.646, 7.722], [4.699, 8.066, 7.722], [3.47, 12.485, 7.722], [1.353, 1.282, 8.917], [4.712, 5.702, 8.917], [3.483, 10.122, 8.917], [3.645, 0.716, 9.205], [2.416, 5.136, 9.205], [1.187, 9.555, 9.205], [3.569, 3.076, 9.494], [2.34, 7.495, 9.494], [1.111, 11.915, 9.494], [1.278, 3.689, 10.738], [4.623, 8.118, 10.731], [3.396, 12.54, 10.737], [2.448, 1.63, 11.016], [1.204, 6.044, 11.01], [4.557, 10.47, 11.014], [0.15, 1.079, 11.325], [3.497, 5.489, 11.33], [2.26, 9.913, 11.327], [3.523, 3.131, 12.53], [2.243, 7.548, 12.531], [1.033, 11.977, 12.52], [1.199, 2.572, 12.875], [4.506, 6.976, 12.834], [3.28, 11.406, 12.873], [2.412, 0.515, 13.131], [1.168, 4.933, 13.124], [4.469, 9.359, 13.132], [0.132, 1.152, 14.464], [3.439, 5.508, 14.442], [2.132, 9.991, 14.415], [4.709, 3.444, 14.581], [3.356, 7.824, 14.524], [2.208, 12.301, 14.506], [2.415, 2.793, 14.885], [1.022, 7.275, 14.85], [4.48, 11.803, 14.868], [7.866, 1.089, 16.781], [5.532, -0.283, 16.585], [8.051, 3.959, 16.91], [5.551, 2.383, 16.918], [8.383, 6.622, 16.829], [5.764, 4.939, 15.941], [8.801, 9.277, 15.921], [6.156, 7.799, 17.154], [8.668, 11.663, 17.243], [6.419, 10.39, 16.987], [4.843, 1.177, 19.153], [7.058, -0.106, 19.193], [5.033, 3.85, 19.125], [7.23, 2.521, 19.126], [5.207, 6.471, 19.152], [7.407, 5.175, 19.137], [5.389, 9.172, 19.182], [7.637, 7.823, 19.22], [5.628, 11.83, 19.222], [7.759, 10.421, 19.252], [6.39, 1.229, 21.361], [4.007, -0.096, 21.361], [6.57, 3.881, 21.361], [4.187, 2.555, 21.361], [6.751, 6.533, 21.361], [4.367, 5.207, 21.361], [6.931, 9.185, 21.361], [4.547, 7.859, 21.361], [7.111, 11.836, 21.361], [4.727, 10.51, 21.361], [7.919, 1.229, 23.548], [5.536, -0.096, 23.548], [8.1, 3.881, 23.548], [5.716, 2.555, 23.548], [8.28, 6.533, 23.548], [5.896, 5.207, 23.548], [8.46, 9.185, 23.548], [6.076, 7.859, 23.548], [8.64, 11.836, 23.548], [6.256, 10.51, 23.548]]}, "structure_relaxed_by_DFT": {"cell_angstrom": [[4.587, 0.0, 0.0], [0.901, 13.259, 0.0], [0.0, 0.0, 29.048]], "elements": ["W", "W", "W", "B", "B", "B", "W", "W", "W", "W", "W", "W", "B", "B", "B", "W", "W", "W", "W", "W", "W", "B", "B", "B", "W", "W", "W", "W", "W", "W", "B", "B", "B", "W", "W", "W", "W", "W", "W", "B", "B", "B", "W", "W", "W", "W", "W", "W", "B", "B", "B", "W", "W", "W", "Rh", "Rh", "Rh", "Rh", "Rh", "Rh", "Rh", "Rh", "Rh", "Rh", "Rh", "Rh", "Rh", "Rh", "Rh", "Rh", "Rh", "Rh", "Rh", "Rh", "Rh", "Rh", "Rh", "Rh", "Rh", "Rh", "Rh", "Rh", "Rh", "Rh", "Rh", "Rh", "Rh", "Rh", "Rh", "Rh", "Rh", "Rh", "Rh", "Rh"], "positions_angstrom": [[2.507, 3.834, 5.5], [1.278, 8.253, 5.5], [4.636, 12.673, 5.5], [0.29, 3.282, 5.567], [3.648, 7.701, 5.567], [2.42, 12.121, 5.567], [1.369, 1.168, 5.92], [4.728, 5.588, 5.92], [3.499, 10.007, 5.92], [3.676, 1.873, 7.037], [2.447, 6.293, 7.037], [1.218, 10.713, 7.037], [3.623, 4.243, 7.468], [2.394, 8.662, 7.468], [1.165, 13.082, 7.468], [1.34, 3.646, 7.722], [4.699, 8.066, 7.722], [3.47, 12.485, 7.722], [1.353, 1.282, 8.917], [4.712, 5.702, 8.917], [3.483, 10.122, 8.917], [3.645, 0.716, 9.205], [2.416, 5.136, 9.205], [1.187, 9.555, 9.205], [3.569, 3.076, 9.494], [2.34, 7.495, 9.494], [1.111, 11.915, 9.494], [1.282, 3.693, 10.736], [4.625, 8.114, 10.738], [3.401, 12.542, 10.734], [2.454, 1.628, 10.994], [1.214, 6.022, 10.984], [4.56, 10.457, 10.986], [0.157, 1.1, 11.316], [3.505, 5.509, 11.316], [2.259, 9.931, 11.313], [3.508, 3.137, 12.516], [2.207, 7.548, 12.5], [1.008, 11.987, 12.471], [1.195, 2.582, 12.842], [4.458, 7.024, 12.861], [3.239, 11.445, 12.894], [2.405, 0.536, 13.099], [1.14, 4.953, 13.108], [4.448, 9.402, 13.109], [0.123, 1.144, 14.448], [3.437, 5.511, 14.426], [2.114, 10.008, 14.4], [4.681, 3.475, 14.692], [3.35, 7.836, 14.47], [2.216, 12.327, 14.486], [2.393, 2.818, 14.841], [1.014, 7.312, 14.831], [4.5, 11.804, 14.843], [7.831, 1.083, 16.768], [5.489, -0.296, 16.584], [8.053, 3.915, 16.86], [5.523, 2.36, 16.86], [8.347, 6.598, 16.771], [5.801, 4.987, 15.983], [8.681, 9.207, 15.956], [6.137, 7.769, 17.126], [8.586, 11.651, 17.169], [6.324, 10.375, 16.923], [4.806, 1.164, 19.096], [7.02, -0.122, 19.134], [5.002, 3.839, 19.082], [7.191, 2.512, 19.077], [5.174, 6.456, 19.134], [7.375, 5.161, 19.071], [5.357, 9.15, 19.134], [7.617, 7.823, 19.168], [5.567, 11.806, 19.163], [7.722, 10.414, 19.2], [6.357, 1.221, 21.305], [3.973, -0.105, 21.305], [6.537, 3.873, 21.305], [4.153, 2.547, 21.305], [6.717, 6.524, 21.305], [4.334, 5.199, 21.305], [6.897, 9.176, 21.305], [4.514, 7.85, 21.305], [7.078, 11.828, 21.305], [4.694, 10.502, 21.305], [7.886, 1.221, 23.492], [5.502, -0.105, 23.492], [8.066, 3.873, 23.492], [5.682, 2.547, 23.492], [8.246, 6.525, 23.492], [5.863, 5.199, 23.492], [8.426, 9.176, 23.492], [6.043, 7.85, 23.492], [8.607, 11.828, 23.492], [6.223, 10.502, 23.492]]}, "work_of_adhesion_is_capped": "The calculated work to part is larger than the metal's own work of cohesion, so the work of adhesion is the latter. The work to part is the interface's, and a margin of under about 0.1 J/m² doesn't settle which would break first.", "notes_on_the_results": {"warnings": ["By PET-MAD's energies of known phases, these two would react, by 0.23 eV an atom. This is their contact before any new phase has grown."]}, "run_times": ["search of a film's placings with PET-MAD (94 atoms): 94 s on 16 vCPUs (AMD EPYC).", "r²SCAN+rVV10 relaxation of a slab, 5 runs (40 to 94 atoms): 52 to 1,057 s each on 16 vCPUs (AMD EPYC, Intel Xeon)."]}